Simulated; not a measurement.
{"formula": "Ba2SmInSe5", "space_group": "Cmc2_1", "property": "orbital make-up of the electronic states", "method": {"name": "r²SCAN+rVV10, with Löwdin's projections of the states", "program": "our DFT code", "known_error": "In our tests on 61 crystals, our DFT code and VASP agreed within 0.05 eV on a centre and 1 point on a share nine times in ten, but another choice of orbitals often changes a share by 10 to 60% of itself, and typically moves a centre by 0.1 eV, or by 0.3 for an early metal's d and 0.7 for a metal's p."}, "notes": ["Our DFT code projects the states on free atoms' orbitals, made orthogonal by Löwdin's method, and our own script averages over energy, so counts and shares are approximate.", "A shell's centre is the mean energy of the middle 80% of its filled states, over all its element's atoms, and its marks are the means around their 10% and 90% points. Its count includes its share of the bonds, so a formally empty shell has one too.", "Energies are from the valence-band top, and states are counted down to −17 eV. A shell may have gaps between its marks, so its centre is a mean and needn't be a level. Weight in a distant band can pull a mark far out, and the centre too.", "The shares of the highest filled and the lowest empty state are means over any states that are degenerate with them. Those within 0.3 eV can differ, since a flatter band nearby can outweigh that state.", "The rest of the states lies in shells that aren't named, such as most elements' outer s, or in no orbital, as between the atoms. Most metals' empty p shells aren't projected on, so their neighbours' counts and shares take in part of that weight.", "The empty d shell of Ba is projected on for the shares, and not for the counts.", "The d shells of Ba and Sm are wide enough to take in part of the neighbours' states, so their weight in the filled states can be too high.", "These states are calculated without spin–orbit coupling, which would split Ba 5p, In 5p and Se 4p.", "The remaining notes are on the crystal's structure and ground state.", "Sm is calculated as trivalent, with its 4f electrons held in the core, so their moment and levels are left out. Its PAW file is pslibrary's, regenerated with an added f projector that was set by agreement with VASP.", "Sm's empty 4f level may really lie below the conduction band, and narrow the gap.", "The gap in r²SCAN+rVV10 is typically 20 to 30% too narrow, by our tests."], "structure": {"cell": {"a": 4.302, "b": 18.905, "c": 13.325}, "sites": [["Ba", "4a", 0, 0.1164, 0], ["Ba", "4a", 0, 0.1312, 0.3675], ["Sm", "4a", 0, 0.211, 0.6646], ["In", "4a", 0, 0.4486, 0.2449], ["Se", "4a", 0, 0.0481, 0.6322], ["Se", "4a", 0, 0.2909, 0.021], ["Se", "4a", 0, 0.3143, 0.3158], ["Se", "4a", 0, 0.3588, 0.6813], ["Se", "4a", 0, 0.4948, 0.9166]], "relaxed_in": "r²SCAN+rVV10", "starting_structure": "a measured one from the Crystallography Open Database"}, "values": {"filled_shells": {"Ba 5p": {"electrons_per_atom": 6.0, "centre_eV": -12.17, "lower_mark_eV": -12.8, "upper_mark_eV": -11.1}, "Sm 5d": {"electrons_per_atom": 1.9, "centre_eV": null, "lower_mark_eV": null, "upper_mark_eV": -0.9}, "In 5s": {"electrons_per_atom": 1.0, "centre_eV": -5.86, "lower_mark_eV": -12.4, "upper_mark_eV": -3.9}, "In 5p": {"electrons_per_atom": 1.6, "centre_eV": null, "lower_mark_eV": null, "upper_mark_eV": -1.6}, "Se 4p": {"electrons_per_atom": 4.9, "centre_eV": -1.55, "lower_mark_eV": -3.3, "upper_mark_eV": -0.5}}, "shares_within_0.3_eV_of_the_valence_band_top_percent": {"Se 4p": 92, "Ba 5d": 3, "Sm 5d": 2, "In 5p": 1, "the rest": 2}, "shares_within_0.3_eV_of_the_conduction_band_bottom_percent": {"In 5s": 38, "Se 4p": 28, "In 5p": 9, "Ba 5d": 7, "Sm 5d": 3, "the rest": 16}, "shares_of_the_highest_filled_state_percent": {"Se 4p": 95, "Ba 5d": 1, "Sm 5d": 1, "In 5p": 1, "the rest": 2}, "shares_of_the_lowest_empty_state_percent": {"In 5s": 39, "Se 4p": 24, "In 5p": 8, "Ba 5d": 7, "Sm 5d": 2, "the rest": 20}}, "ground_state": {"method": "r²SCAN+rVV10", "program": "our DFT code", "energy_above_hull_meV_per_atom": 0, "magnetic_order_without_4f_moments": "none"}, "notes_on_the_results": {"notes": ["Part of Sm 5d lies far down, among the s bands, which pull its lower mark down to −10.6 eV, and can pull its centre too, which comes out at −2.58 eV, so neither is given as a value.", "Part of In 5p lies far down, among the s bands, which pull its lower mark down to −12.5 eV, and can pull its centre too, which comes out at −5.08 eV, so neither is given as a value.", "The highest energy at which Ba 5p holds most of the states is −11.97 eV, with no empty range between that and the next filled states."]}, "run_times": {"this_property": ["Our DFT code, r²SCAN+rVV10 single point with density of states, 2 runs (18 atoms, 108 k-points, 845-point k-mesh for the density of states): 3.4 to 4.5 min each on 16 vCPUs (AMD EPYC).", "Of these, the runs added for the analysis of the shells (methods run: r²SCAN+rVV10) used 55 vCPU-minutes.", "Of these, the runs added for the analysis of the band edges (methods run: r²SCAN+rVV10) used 72 vCPU-minutes.", "A calculation may also rest on runs that weren't added for it."]}}